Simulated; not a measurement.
{"formula": "Ba6PdP2", "space_group": "C2/m", "property": "orbital make-up of the electronic states", "method": {"name": "r²SCAN+rVV10, with Löwdin's projections of the states", "program": "our DFT code", "known_error": "In our tests on 61 crystals, our DFT code and VASP agreed within 0.05 eV on a centre and 1 point on a share nine times in ten, but another choice of orbitals often changes a share by 10 to 60% of itself, and typically moves a centre by 0.1 eV, or by 0.3 for an early metal's d and 0.7 for a metal's p."}, "notes": ["Our DFT code projects the states on free atoms' orbitals, made orthogonal by Löwdin's method, and our own script averages over energy, so counts and shares are approximate."], "caution": "The crystal's structure or ground state is in some doubt; see the notes after the results.", "values": {"filled_shells": null, "shares_at_the_fermi_level_percent": null}, "structure": {"cell": {"a": 20.473, "b": 4.622, "c": 9.307, "beta": 103.75}, "sites": [["Ba", "4i", 0.1587, 0, 0.0971], ["Ba", "4i", 0.1731, 0, 0.5708], ["Ba", "4i", 0.4904, 0, 0.758], ["Pd", "2a", 0, 0, 0], ["P", "4i", 0.3328, 0, 0.667]], "relaxed_in": "r²SCAN+rVV10", "starting_structure": "a calculated one from the Alexandria database"}, "ground_state": {"method": "r²SCAN+rVV10", "program": "our DFT code", "energy_above_hull_meV_per_atom": 44, "magnetic_order": "ferromagnetic", "kind_of_order_is_decided_in_this_method": false}, "notes_on_the_results": {"notes": ["A run for this analysis departs from the ground state's: a moment differs by 1.00 μB. So one of the two isn't converged, or they are in different states. For that reason its figures, which follow, don't count as the crystal's values. Filled states per atom, of the shells that this analysis covers, with their centre, and in brackets their mean energies around the 10% and the 90% mark: Ba 5p, 6.0 electrons at −14.26 eV (−14.53 to −14.08); Pd 4d, 9.7 electrons at −3.01 eV (−3.14 to −2.89); P 3p, 5.0 electrons at −1.91 eV (−2.64 to −1.44). Energies are from the Fermi level, and states are counted down to −12 eV, or −17 for Ba 5p and P 3p. A shell may have gaps between its marks, and a little weight in a distant band can pull either one far out.", "A run for this analysis departs from the ground state's: a moment differs by 1.00 μB. So one of the two isn't converged, or they are in different states. For that reason its figures, which follow, don't count as the crystal's values. States at the Fermi level, per eV and per atom of each element: Ba 5d 0.447, Pd 4d 0.024 and P 3p 0.185. So the states there are 58% Ba 5d, 1% Pd 4d, 8% P 3p and 33% in other orbitals. The d shell of Ba is wide enough to take in part of its neighbours' states, so its share can be too high. All the states, of both spins, per eV and atom: 0.512 at the Fermi level. Below it they average 0.540 over 0.3 eV and 0.297 over 1.5 eV, and above it 0.694 and 1.124. Within 1.5 eV of the Fermi level, and averaged over about 0.1 eV, that density is highest (1.57) at +0.65 eV. Unaveraged, it is under 0.002, as in a gap or a very light band, from about −1.58 to −1.18 eV.", "The remaining notes are on the crystal's structure and ground state.", "The magnetic order is undecided, since a rougher run with opposed spins, which are slight within the atomic spheres, ended near or below parallel spins and wasn't followed up. DFT often gives a metal weak moments that the real one lacks, so this one's may not be real."]}, "run_times": {"this_property": ["Our DFT code, r²SCAN+rVV10 single point with density of states, 6 runs (9 atoms, 1,800-point k-mesh for the density of states, spin-polarised): from 5.2 min (256 k-points) to 16 min (864 k-points) on 16 vCPUs (AMD EPYC), summing to 67 min.", "Our DFT code, r²SCAN+rVV10 single point with density of states, 2 runs (9 atoms, 864 k-points, 1,800-point k-mesh for the density of states, spin-polarised): 7.9 to 8.8 min each on 32 vCPUs (AMD EPYC).", "Together these used 27 vCPU-hours.", "Of these, the runs added for the analysis of the shells (methods run: r²SCAN+rVV10) used 13 vCPU-hours.", "Of these, the runs added for the analysis of the Fermi level (methods run: r²SCAN+rVV10) used 14 vCPU-hours.", "A calculation may also rest on runs that weren't added for it."]}}